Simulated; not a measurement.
{"formula": "Be2GeSiAs4", "space_group": "I-4", "property": "self-trapping of a carrier as a small polaron", "of": {"carrier": "hole"}, "method": {"name": "r²SCAN supercell at one k-point, searched from several distortions in PBEsol, with the carrier's self-interaction avoided by taking its energy from an orbital of the distorted, neutral cell and its forces from a run with a twentieth of it", "program": "VASP 6.6.1, with our DFT code for the permittivities", "known_error": "In 34 cases in oxides and halides, of which only three were free holes, it agreed with measurement on whether a carrier traps itself."}, "notes": ["A starting distortion around a single atom was calculated for As, and for no other element.", "Only a few of the crystal's bonds and sites were distorted, so a trap elsewhere isn't ruled out."], "structure": {"cell": {"a": 5.367, "c": 10.745}, "sites": [["Be", "2a", 0, 0, 0], ["Be", "2c", 0, 0.5, 0.25], ["Ge", "2b", 0, 0, 0.5], ["Si", "2d", 0, 0.5, 0.75], ["As", "8g", 0.2274, 0.2441, 0.1273]], "relaxed_in": "r²SCAN", "starting_structure": "a calculated one from the Open Quantum Materials Database"}, "values": {"trapping_energy_eV": 0.0}, "ground_state": {"method": "r²SCAN", "program": "our DFT code", "energy_above_hull_meV_per_atom": 0, "magnetic_order": "none"}, "notes_on_the_results": {"notes": ["The supercell has 48 atoms, and its images lie 10.0 Å apart. In that cell, at one mean-value k-point, away from Γ, VASP relaxed one starting distortion with PBEsol, in which it never bound the hole, and then that one with r²SCAN. In r²SCAN, at that k-point, the undistorted cell's highest filled orbital is 72% on As, 16% on Be and 8% on Ge, counting only what lies within spheres about the atoms.", "No self-trapped hole was found. From the likeliest starting structure it spread too far to count as localised in both functionals, even when the forces that it exerts on the atoms were artificially increased. So the trapping energy is given as 0. A large polaron, wider than the cell, isn't ruled out.", "The remaining notes are on the crystal's structure and ground state.", "At its size, the gap in r²SCAN is typically 20 to 40% too narrow, by our tests, and can be under half the real one."]}, "run_times": {"this_property": ["Our DFT code, r²SCAN single point (8 atoms, 75 k-points): 5 s on 4 vCPUs (AMD EPYC).", "Our DFT code, r²SCAN DFPT Γ-point phonons, permittivity and Born charges with their ground state (8 atoms, 128 k-points, 432-point k-mesh for the density and further k-points of its own for the field's response): 75 s on 16 vCPUs (AMD EPYC)."]}}